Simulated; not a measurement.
{"formula": "C12H30Cl2N2NiO6", "space_group": "P-1", "property": "magnetic ground state among collinear orders", "method": {"name": "r²SCAN+rVV10", "program": "dft", "known_error": "On insulators without a U in our tests, it told rightly whether a magnet has a net moment or is an antiferromagnet in 124 of 135, missed measured ordered moments by 0.4 μB on average, and gave an order to 9 of 22 that really have none. Its competing phases and elements may have used any of our builds. Put on one zero, their energies agreed within 0.13 meV per atom in nine of ten, but about one magnetic run in fifty ended in another state."}, "notes": ["The moments are spins alone, and a site's is that within a sphere whose radius is about 0.4 of its atom's shortest bond.", "Without a U, the gap in r²SCAN+rVV10 of a compound with moments on an open d shell can be several times too narrow."], "caution": "Some of these results are doubtful; see the notes after them.", "values": {"magnetic_order": "ferromagnetic", "kind_of_order_is_decided_in_this_method": false, "net_moment_μB_per_formula_unit": 2.0, "magnetisation_T": 0.055, "site_moments_μB": {"N": 0.05, "Ni": 1.64}, "list_of_orders": [{"order": "spins opposed in none of the Ni–Ni pairs at 7.23 Å, all at 7.32 Å and none at 8.86 Å", "energy_meV_per_magnetic_atom": -0.1}, {"order": "spins opposed in all of the Ni–Ni pairs at 7.23 Å, all at 7.32 Å and all at 8.86 Å", "energy_meV_per_magnetic_atom": 0.0}, {"order": "spins opposed in none of the Ni–Ni pairs at 7.23 Å, all at 7.32 Å and all at 8.86 Å", "energy_meV_per_magnetic_atom": 0.0}, {"order": "spins opposed in all of the Ni–Ni pairs at 7.23 Å, none at 7.32 Å and none at 8.86 Å", "energy_meV_per_magnetic_atom": 0.0}, {"order": "parallel spins", "energy_meV_per_magnetic_atom": 0}]}, "structure": {"cell": {"a": 7.228, "b": 7.325, "c": 8.862, "alpha": 110.07, "beta": 102.71, "gamma": 96.44}, "sites": [["N", "2i", 0.086, 0.929, 0.2114], ["H", "2i", 0.0533, 0.9095, 0.6153], ["H", "2i", 0.0488, 0.3677, 0.9229], ["H", "2i", 0.053, 0.2836, 0.711], ["H", "2i", 0.1289, 0.7081, 0.8106], ["H", "2i", 0.1096, 0.42, 0.4292], ["H", "2i", 0.196, 0.1128, 0.4706], ["H", "2i", 0.2343, 0.5987, 0.2568], ["H", "2i", 0.2753, 0.3248, 0.3181], ["H", "2i", 0.2913, 0.7976, 0.0985], ["H", "2i", 0.303, 0.0967, 0.7632], ["H", "2i", 0.3295, 0.7501, 0.5483], ["H", "2i", 0.3745, 0.3375, 0.9226], ["H", "2i", 0.3888, 0.1822, 0.0867], ["H", "2i", 0.3873, 1.0156, 0.2796], ["H", "2i", 0.4767, 0.7297, 0.3314], ["Ni", "1a", 0, 0, 0], ["C", "2i", 0.0671, 0.2427, 0.8202], ["C", "2i", 0.0877, 0.1053, 0.3601], ["C", "2i", 0.1279, 0.2935, 0.3277], ["C", "2i", 0.2664, 0.1991, 0.87], ["C", "2i", 0.28, 0.8765, 0.2247], ["C", "2i", 0.3267, 0.7472, 0.3239], ["O", "2i", 0.0002, 0.7258, 0.829], ["O", "2i", 0.2719, 0.1106, -0.0078], ["O", "2i", 0.3004, 0.835, 0.4857], ["Cl", "2i", 0.3684, 0.6297, 0.7444]], "relaxed_in": "r²SCAN+rVV10", "starting_structure": "a measured one from the Crystallography Open Database"}, "ground_state": {"method": "r²SCAN+rVV10", "program": "dft", "energy_above_hull_meV_per_atom": 157}, "notes_on_the_results": {"notes": ["By their coarse meshes of k-points, the list's energies can be several meV off.", "Its volume ends 6% smaller than in the measured structure from which it began. The calculation leaves out thermal and zero-point expansion.", "The magnetic order is undecided, since the lowest states are too close to rank with confidence. One of them has opposed spins and no net moment, and the values are for another. The spins lie 7.2 Å or more apart and hardly couple, so they would be paramagnetic at all but the lowest temperatures.", "This is the lowest state found from nine collinear starts. The list's distances and energies, per Ni, are from rougher runs with fewer k-points, on the structure relaxed from parallel spins. With the full k-points, and relaxed only where that promised a gain, the best other state lies within 0.1 meV per Ni of it. The list leaves out further states, from 0.0 up.", "Removing the spin costs 1.8 eV with no atom moved, so that wasn't relaxed."]}}